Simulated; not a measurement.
{"formula": "Y3Rh9Sn3Si2", "space_group": "P-62m", "property": "electric field gradients and quadrupole couplings", "method": {"name": "r²SCAN", "program": "dft", "known_error": "In our tests on 74 crystals, 83 quadrupole couplings of various elements lay typically 10% from the measured ones, and within 25% four times in five, though small ones can be far off."}, "notes": ["The gradients are for atoms at rest. Vzz is the tensor's principal value of largest size. A site's number counts its element's sites in the structure's order.", "Spin–orbit coupling is left out, which can move the gradients at and beside Sn. In our tests it moved some heavy elements' by next to nothing, and Bi's in Bi₂Se₃ by over half."], "caution": "Some of these results are doubtful; see the notes after them.", "structure": {"cell": {"a": 9.755, "c": 3.484}, "sites": [["Y", "3f", 0.3989, 0, 0], ["Rh", "3g", 0.1636, 0, 0.5], ["Rh", "6k", 0.1847, 0.7018, 0.5], ["Sn", "3f", 0.7596, 0, 0], ["Si", "2c", "1/3", "2/3", 0]], "relaxed_in": "r²SCAN", "starting_structure": "a calculated one from the Materials Cloud three-dimensional crystals database, as copied in the data set Massive Atomic Diversity"}, "values": {"sites": {"Y": {"Vzz_1e21_V_per_m2": 2.95, "asymmetry": 0.11}, "Rh1": {"Vzz_1e21_V_per_m2": 3.0, "asymmetry": 0.16, "Vzz_axis": "along c"}, "Rh2": {"Vzz_1e21_V_per_m2": 3.79, "asymmetry": 0.65, "Vzz_axis": "along c"}, "Sn": {"Vzz_1e21_V_per_m2": 4.29, "asymmetry": 0.44}, "Si": {"Vzz_1e21_V_per_m2": -2.02, "asymmetry": 0.0}}}, "ground_state": {"method": "r²SCAN", "program": "dft", "energy_above_hull_meV_per_atom": 0, "magnetic_order": "none"}, "notes_on_the_results": {"notes": ["By Löwdin's projections, Rh1's d orbitals hold 8.49 electrons, and dxy + dx²−y² − (dxz + dyz)/2 − dz² is −0.11, with z along the axis of Vzz; Rh2's d orbitals hold 8.45 electrons, and dxy + dx²−y² − (dxz + dyz)/2 − dz² is −0.01, with z along the axis of Vzz. These counts move charge from anions to cations, so they compare only between sites with like neighbours, and to about 0.03 electron. A positive imbalance makes Vzz more positive, but uneven p orbitals, which aren't counted, often outweigh it.", "At Y, Sn and Si, a coarser mesh of k-points may change the gradient by up to a quarter, or by 0.04 × 10²¹ V/m² where it is small."]}, "run_times": {"this_property": ["r²SCAN single point with electric field gradients (17 atoms, 882 k-points): 26 s on 16 vCPUs (AMD EPYC).", "r²SCAN single point with electric field gradients (17 atoms, 350 k-points): 38 s on 4 vCPUs (AMD EPYC).", "r²SCAN single point (17 atoms, 350 k-points): 66 s on 4 vCPUs (AMD EPYC).", "Together these used 14 vCPU-minutes."]}}